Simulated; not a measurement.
{"formula": "YbPd5Ga2", "space_group": "I4/mmm", "property": "magnetic ground state among collinear orders", "method": {"name": "r²SCAN", "program": "dft", "known_error": "On compounds of Ce, Yb and the actinides in our tests, it told rightly whether a magnet has a net moment or is an antiferromagnet in 29 of 41, and gave moments to 30 of 43 that have no magnetic order. Its competing phases and elements may have used any of our builds. Put on one zero, their energies agreed within 0.13 meV per atom in nine of ten, but about one magnetic run in fifty ended in another state."}, "notes": ["The moments are spins alone, and a site's is that within a sphere whose radius is about 0.4 of its atom's shortest bond.", "The values with spin–orbit coupling rest on a further run, with no atom moved and the spins started along c. All the others leave it out.", "r²SCAN binds trivalent Yb too weakly, by about 0.6 eV for each Yb atom beyond its usual error, and divalent YbCl₂ by 0.4, in our tests against measurement. It also puts Yb's filled 4f levels too high, which narrows the gap of a compound of divalent Yb or closes it.", "r²SCAN can give a metal moments that are too large, or that the real one lacks, and can choose the wrong order."], "caution": "Some of these results are doubtful; see the notes after them.", "structure": {"cell": {"a": 4.127, "c": 14.804}, "sites": [["Yb", "2a", 0, 0, 0], ["Pd", "2b", 0, 0, 0.5], ["Pd", "8g", 0, 0.5, 0.1437], ["Ga", "4e", 0, 0, 0.2536]], "relaxed_in": "r²SCAN", "starting_structure": "a guess, made by putting other elements into another crystal's structure, and relaxing or resizing it with learned potentials"}, "values": {"magnetic_order": "antiferromagnetic", "kind_of_order_is_decided_in_this_method": false, "net_moment_μB_per_formula_unit": 0.0, "site_moments_μB": {"Yb": [0.52, -0.52]}, "with_spin_orbit": {"sizes_of_spin_moments_μB": {"Yb": 0.39}}, "without_it_on_the_same_k_points": {"sizes_of_spin_moments_μB": {"Yb": 0.5}}, "list_of_orders": [{"order": "the ground state's order (spins opposed in none of the Yb–Yb pairs at 4.13 Å and all at 7.96 Å)", "energy_meV_per_magnetic_atom": -0.9}, {"order": "spins opposed in half of the Yb–Yb pairs at 4.13 Å and half at 7.96 Å", "energy_meV_per_magnetic_atom": -0.2}, {"order": "parallel spins", "energy_meV_per_magnetic_atom": 0}, {"order": "spins opposed in all of the Yb–Yb pairs at 4.13 Å and half at 7.96 Å", "energy_meV_per_magnetic_atom": 0.4}]}, "ground_state": {"method": "r²SCAN", "program": "dft", "energy_above_hull_meV_per_atom": 20}, "notes_on_the_results": {"notes": ["By their coarse meshes of k-points, the list's energies can be several meV off.", "The magnetic order is undecided, since the lowest states are too close to rank with confidence. One of them has a net moment of 0.5 μB per formula unit, and the values are for another. Spins are parallel out to 5.84 Å, and opposed in all of the Yb–Yb pairs at 7.96 Å and in none at 8.25 Å. The spins form alternating (001) layers, 7.4 Å apart.", "This is the lowest state found from five collinear starts. The list's distances and energies, per Yb, are from rougher runs with fewer k-points, on the structure relaxed from parallel spins. With the full k-points, and relaxed only where that promised a gain, this state lies 0.5 meV per Yb below parallel spins. Relaxing this order promised next to no gain, so its structure is the one to which the parallel start relaxed. The list leaves out the state without moments, which lies at +107."]}}